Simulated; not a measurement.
{"formula": "SrAg2NiF6", "space_group": "P2_1/c", "property": "electric field gradients and quadrupole couplings", "method": {"name": "r²SCAN+U (U = 2.4 eV on Ni)", "program": "our DFT code", "known_error": "In our tests on 74 crystals, none a known magnet or with a U, 83 quadrupole couplings lay typically 10% from the measured ones, but small ones can be far off, and in four salts with nearly degenerate d orbitals Fe's Mössbauer splittings were mostly 1.6 to 3 times too large."}, "notes": ["The gradients are for atoms at rest. Vzz is the tensor's principal value of largest size. A coupling is the size of eQVzz/h, for the isotope's tabulated quadrupole moment Q (Stone, IAEA, INDC(NDS)-0833, 2021). A site's number counts its element's sites in the structure's order.", "The gradient at Ni is less sure than the known error says. In our repeats of gradients over 0.3 × 10²¹ V/m² that passed our other checks, our DFT code's and VASP's sizes differed by over a quarter at 17 of 48 sites of Ni and 12 of 44 of Ir, against 4% of all others.", "The gradients are those of the magnetic state, whose order, uneven filling of the orbitals or slight distortion can give a site a gradient or an asymmetry that the structure's symmetry forbids. Where it makes a site's atoms differ, the largest is given. An NQR line leaves out the hyperfine field of that order, which would split it.", "The remaining notes are on the crystal's structure and ground state.", "In our tests on five chlorides and bromides, the gap in r²SCAN with a U was up to 1.5 eV too narrow. We have tested no fluoride, whose gap may be several eV too narrow.", "r²SCAN+U can choose the wrong magnetic order, or give one to a crystal that really has none."], "caution": "The crystal's structure or ground state is in some doubt; see the notes after the results.", "values": {"sites": {"Ag": {"Vzz_1e21_V_per_m2": -4.21, "asymmetry": 0.67}, "Sr": {"Vzz_1e21_V_per_m2": 3.16, "asymmetry": 0.37, "isotope": "87Sr", "quadrupole_coupling_size_MHz": 23.3, "highest_NQR_line_MHz": 3.83}, "Ni": {"Vzz_1e21_V_per_m2": -1.24, "asymmetry": 0.76, "Vzz_axis": "towards a neighbouring F", "isotope": "61Ni", "quadrupole_coupling_size_MHz": 4.85, "highest_NQR_line_MHz": 2.65}, "F1": {"Vzz_1e21_V_per_m2": -4.21, "asymmetry": 0.74}, "F2": {"Vzz_1e21_V_per_m2": 3.85, "asymmetry": 0.5}, "F3": {"Vzz_1e21_V_per_m2": 4.79, "asymmetry": 0.36}}}, "structure": {"cell": {"a": 5.79, "b": 5.989, "c": 10.022, "beta": 123.95}, "sites": [["Ag", "4e", 0.2725, 0.059, 0.7518], ["Sr", "2a", 0, 0, 0], ["Ni", "2d", 0.5, 0, 0.5], ["F", "4e", 0.1535, 0.0567, 0.277], ["F", "4e", 0.2845, 0.6786, 0.0626], ["F", "4e", 0.4025, 0.2217, 0.072]], "relaxed_in": "r²SCAN+U (U = 2.4 eV on Ni)", "starting_structure": "a calculated one from the Alexandria database"}, "ground_state": {"method": "r²SCAN+U", "program": "our DFT code", "energy_above_hull_meV_per_atom": 62, "magnetic_order": "ferromagnetic", "kind_of_order_is_decided_in_this_method": false}, "notes_on_the_results": {"notes": ["By Löwdin's projections, Ni's d orbitals hold 8.19 electrons, and dxy + dx²−y² − (dxz + dyz)/2 − dz² is −0.01, with z along the axis of Vzz. These counts move charge from anions to cations, so they compare only between sites with like neighbours, and to about 0.03 electron. A positive imbalance makes Vzz more positive, but uneven p orbitals, which aren't counted, often outweigh it.", "The remaining notes are on the crystal's structure and ground state.", "The magnetic order is undecided, since the lowest states are too close to rank with confidence."]}, "run_times": {"this_property": ["Our DFT code, r²SCAN+U single point with electric field gradients (20 atoms, 140 k-points, spin-polarised): 45 s on 16 vCPUs (AMD EPYC).", "Our DFT code, r²SCAN+U single point (20 atoms, 140 k-points, spin-polarised): 57 s on 16 vCPUs (AMD EPYC).", "Together these used 27 vCPU-minutes."]}}